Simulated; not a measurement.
{"formula": "La2PN", "space_group": "P2/c", "property": "electric field gradients and quadrupole couplings", "method": {"name": "r²SCAN", "program": "dft", "known_error": "In our tests on 74 crystals, 83 quadrupole couplings of various elements lay typically 10% from the measured ones, and within 25% four times in five, though small ones can be far off."}, "notes": ["The gradients are for atoms at rest. Vzz is the tensor's principal value of largest size. A coupling is the size of eQVzz/h, for the isotope's tabulated quadrupole moment Q (Stone, IAEA, INDC(NDS)-0833, 2021). A site's number counts its element's sites in the structure's order."], "structure": {"cell": {"a": 5.98, "b": 5.947, "c": 12.394, "beta": 116.85}, "sites": [["La", "4g", 0.0976, 0.2243, 0.1046], ["La", "4g", 0.3191, 0.2343, 0.8548], ["P", "4g", 0.3831, 0.2648, 0.3752], ["N", "4g", 0.0502, 0.1707, 0.6233]], "relaxed_in": "r²SCAN", "starting_structure": "a calculated one from the Alexandria database"}, "values": {"sites": {"La1": {"Vzz_1e21_V_per_m2": 14.3, "asymmetry": 0.54, "isotope": "139La", "quadrupole_coupling_size_MHz": 71.2, "highest_NQR_line_MHz": 14.8}, "La2": {"Vzz_1e21_V_per_m2": 14.1, "asymmetry": 0.72, "isotope": "139La", "quadrupole_coupling_size_MHz": 70.1, "highest_NQR_line_MHz": 14.2}, "P": {"Vzz_1e21_V_per_m2": -1.15, "asymmetry": 0.12}, "N": {"Vzz_1e21_V_per_m2": 1.94, "asymmetry": 0.51, "Vzz_axis": "at 55° to its shortest bond (to La)", "isotope": "14N", "quadrupole_coupling_size_MHz": 0.96, "highest_NQR_line_MHz": 0.844}}}, "ground_state": {"method": "r²SCAN", "program": "dft", "energy_above_hull_meV_per_atom": 100, "magnetic_order": "none"}, "notes_on_the_results": {"notes": ["By Löwdin's projections, N's p orbital along the axis of Vzz holds 1.34 electrons, and the two across it 1.38 each on average. These counts move charge from anions to cations, so they compare only between sites with like neighbours, and to about 0.03 electron. In our tests an imbalance of under 0.2 electron followed the gradient poorly.", "The remaining notes are on the crystal's structure and ground state.", "At its size, the gap in r²SCAN is typically 20 to 40% too narrow, by our tests, and can be under half the real one."]}, "run_times": {"this_property": ["r²SCAN single point with electric field gradients (16 atoms, 100 k-points): 10 s on 16 vCPUs (AMD EPYC).", "r²SCAN single point (16 atoms, 100 k-points): 17 s on 16 vCPUs (AMD EPYC).", "Together these used 7.2 vCPU-minutes."]}}